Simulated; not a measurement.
{"molecule": "WCl3Br2", "what": "The cross section and rate for the ionisation of dibromotrichlorotungsten by electrons, with its polarisability, in the gas", "formula": "Br2Cl3W", "about": "Each species is calculated as one molecule in vacuum, in its lowest form found. Molecules are chosen to fill series, and some have never been made.", "series": ["The ions of MCl3Br2, in the gas", "The ions of WCl3X2, in the gas", "The ions of WClₙBr2, in the gas", "The ions of WCl₅₋ₙBrₙ, in the gas", "The ions of WCl3Brₙ, in the gas"], "method": {"structure": "The lowest form found of the neutral, a doublet, from starts that the learned potential OrbMol-v2 proposed. It was relaxed in ωB97X-D3(BJ), in PySCF.", "cross_section": "The binary-encounter-Bethe (BEB) model of Kim and Rudd (Phys. Rev. A 50, 3954), a formula with no fitted constant, on the binding and kinetic energies of Hartree–Fock orbitals from PySCF 2.15.1. Those are in def2-TZVP. The level with the largest share (87%) of the orbital that ωB97X-D3(BJ)'s ion lacks is moved to ωB97M-V's vertical ionisation energy, as is any that lies above that, and the others keep Hartree–Fock's energies, which are often too deep. The rates depend strongly on those levels, so they're rougher than the peak. It's the total over all the ions that a collision gives, but leaves out excitation followed by autoionisation. Orbitals of like energies are listed together. Atoms beyond Ne have that basis uncontracted, and SBKJC core potentials, after Huo and Kim (Chem. Phys. Lett. 319, 576). Ionisation from those cores is left out.", "on_G₀W₀'s_levels": "The same sum, on ωB97X-D3(BJ)'s orbitals in that basis, with their binding energies from PySCF's G₀W₀ (density-fitted, by analytic continuation), and with no level moved. Each estimates a band of the photoelectron spectrum, without spin–orbit coupling, though beyond about 20 eV a real band often breaks up into satellites. Levels that DFT puts deeper than 40 eV only keep DFT's energies, and are marked so. A level's make-up is Löwdin's, in the free atoms' orbitals. Each spin has levels of its own, which only roughly stand for the ion's multiplets.", "dipole_and_polarisability": "ωB97M-V without its VV10 term, in PySCF, with all electrons in x2c-TZVPPall and diffuse functions. The polarisability is the electronic part alone, from the dipole in small static fields."}, "checks_against_measurements": ["On 1 measured peak cross section of a transition metal's compound, BEB on Hartree–Fock's levels is off by 0.30 Å² (2.0%), but that is too few to judge. BEB on G₀W₀'s levels is off by 9.7%.", "The rates, and the cross sections away from the peak, aren't checked.", "On 23 measured first photoelectron bands of transition metals' compounds (mostly closed shells), G₀W₀ is off by a mean of 0.25 eV (2.6%) and at most 0.7 eV, which passes the limit of 5% that was set beforehand. Their deeper levels aren't checked.", "On 16 measured polarisabilities (of hydrides, halides, three metallocenes and OsO4), ωB97M-V is off by a mean of 0.31 Å³ (3.6%), which passes the limit of 6% that was set beforehand, as do its trends. It had no case like this one, so this counts as unchecked."], "vertical_ionisation_energy_eV": {"ωB97M-V": 8.8, "PBE0-D3(BJ)": 8.48, "r²SCAN-D4": 8.21, "B2GP-PLYP-D3(BJ)": 8.24, "CCSD(T)": 8.48}, "Hartree–Fock_orbitals_[binding_eV,kinetic_eV,electrons]": [[11.0, 38.1, 1, "moved to the ionisation energy"], [11.3, 22.7, 1], [11.7, 22.8, 3], [12.0, 19.9, 2], [12.2, 22.1, 2], [12.6, 22.3, 1], [12.6, 25.6, 2], [12.9, 24.3, 1], [13.6, 19.1, 2], [14.2, 22.4, 4], [14.5, 19.2, 1], [14.8, 23.8, 2], [15.4, 23.5, 3], [15.6, 21.8, 1], [16.1, 26.4, 2], [16.6, 25.9, 2], [16.6, 31.4, 1], [28.9, 14.9, 5], [29.3, 15.9, 1], [30.0, 14.8, 2], [31.1, 15.6, 2], [57.0, 50.4, 2], [58.5, 50.2, 2], [59.5, 50.0, 2], [98.9, 36.9, 2]], "BEB_cross_section_Å²": {"10 eV": 0.0972, "12 eV": 0.356, "15 eV": 2.49, "20 eV": 7.62, "30 eV": 14.2, "50 eV": 19.3, "70 eV": 20.2, "100 eV": 19.3, "200 eV": 15.0, "500 eV": 8.61, "1000 eV": 5.17}, "its_peak": {"eV": 70, "Å²": 20.2}, "BEB_rate_coefficient_for_Maxwellian_electrons_m³_per_s": {"kT = 2 eV": {"value": 3.9e-16, "with_the_methods'_highest_and_lowest_ionisation_energies": [3.9e-16, 4.5e-16]}, "kT = 3 eV": {"value": 3.6e-15, "with_the_methods'_highest_and_lowest_ionisation_energies": [3.6e-15, 3.8e-15]}, "kT = 5 eV": {"value": 2.6e-14, "with_the_methods'_highest_and_lowest_ionisation_energies": [2.6e-14, 2.7e-14]}, "kT = 10 eV": {"value": 1.4e-13, "with_the_methods'_highest_and_lowest_ionisation_energies": [1.4e-13, 1.4e-13]}}, "on_G₀W₀'s_levels": {"G₀W₀_levels_[binding_eV,kinetic_eV,electrons,make-up]": [[8.6, 42.3, 1, "50% W 5d, 29% Cl 3p"], [10.4, 23.0, 1, "59% Br 4p, 40% Cl 3p"], [10.7, 22.7, 3, "62% Br 4p, 37% Cl 3p"], [11.2, 21.1, 2, "66% Br 4p, 34% Cl 3p"], [11.3, 22.9, 2, "66% Cl 3p, 33% Br 4p"], [11.6, 21.6, 1, "49% Br 4p, 48% Cl 3p"], [11.7, 25.3, 3, "88% Cl 3p"], [12.5, 19.1, 2, "52% Br 4p, 39% Cl 3p"], [13.0, 22.5, 4, "63% Cl 3p, 33% Br 4p"], [13.3, 20.2, 1, "44% Cl 3p, 31% Br 4p"], [13.5, 24.7, 2, "63% Br 4p, 24% W 5d"], [13.8, 25.8, 1, "47% W 5d, 31% Cl 3p"], [13.9, 25.3, 2, "40% Cl 3p, 30% W 5d"], [14.1, 22.5, 2, "68% Cl 3p, 26% W 5d"], [14.5, 27.0, 2, "66% Cl 3p"], [15.1, 26.0, 2, "68% Cl 3p"], [24.5, 15.1, 4, "76% Br 4s"], [24.5, 16.0, 2, "98% Cl 3s"], [25.1, 14.5, 2, "56% Cl 3s, 28% Br 4s"], [26.1, 15.5, 2, "84% Cl 3s"], [52.2, 50.2, 5, "98% W 5p", "DFT's"], [52.8, 50.1, 1, "98% W 5p", "DFT's"], [88.2, 37.4, 2, "98% W 5s", "DFT's"]], "BEB_cross_section_Å²": {"10 eV": 0.112, "12 eV": 0.897, "15 eV": 4.25, "20 eV": 10.4, "30 eV": 17.8, "50 eV": 23.1, "70 eV": 23.7, "100 eV": 22.5, "200 eV": 17.1, "500 eV": 9.73, "1000 eV": 5.81}, "its_peak": {"eV": 66, "Å²": 23.8}, "BEB_rate_coefficient_for_Maxwellian_electrons_m³_per_s": {"kT = 2 eV": 6.4e-16, "kT = 3 eV": 5.5e-15, "kT = 5 eV": 3.6e-14, "kT = 10 eV": 1.8e-13}, "agreement": "Its first level, at 8.60 eV, is 1% below ωB97M-V's vertical ionisation energy without its spin–orbit shift. Its peak is 18% above that on Hartree–Fock's levels, and its rate at kT = 3 eV is 52% above theirs."}, "in_ωB97M-V": {"dipole_moment_D": 0.57, "mean_polarisability_Å³": 20.5}, "atoms_in_ωB97X-D3(BJ)_Å": "W 0.000 0.000 0.000; Cl 0.309 1.439 -1.656; Cl 2.224 -0.567 0.052; Cl -2.250 0.444 0.085; Br -0.524 -2.284 -0.425; Br 0.170 0.695 2.271", "run_times": ["ωB97X-D3(BJ) relaxations of a neutral species, with its vibrations, and its single points in four functionals and with spin–orbit coupling, and its ions at that structure, its Hartree–Fock orbitals and its dipole in small fields, in PySCF (6 atoms): 2,972 s on 8 vCPUs (AMD EPYC).", "ωB97X-D3(BJ) single points of a neutral and its cation, with the neutral's Hartree–Fock orbitals and G0W0 levels, in PySCF (6 atoms): 311 s on 8 vCPUs (AMD EPYC)."]}